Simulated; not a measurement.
{"formula": "Fe3Co5", "space_group": "Cmmm", "property": "plasma frequency and Fermi velocity", "method": {"name": "r²SCAN", "program": "The DFT code and BoltzTraP2 26.3.1", "known_error": "In our tests on 28 metals, its plasma frequencies missed the measured ones by 13% in the median and were mostly too high, most of all in the magnets Fe and FeSn, at 1.7 and 2.6 times the measured."}, "notes": ["BoltzTraP2 interpolated the bands from 2592 irreducible k-points. The sums over the Fermi surface are at 300 K, without spin–orbit coupling. The plasma frequency is Drude's, unscreened. All electrons are taken to have one mean free path λ, which isn't calculated. Correlations that make electrons heavier are left out.", "These are the figures of the magnetic order that is given, and can change much with that order.", "The remaining notes are on the crystal's structure and ground state.", "r²SCAN puts the magnetic metals Cr, Fe and Co too low in energy beside many of their compounds, so one that has been made can seem unstable, most of all where that element is among its competing phases.", "r²SCAN can give a metal moments that are too large, or that the real one lacks, and can choose the wrong order."], "structure": {"cell": {"a": 5.664, "b": 7.989, "c": 3.997}, "sites": [["Fe", "2a", 0, 0, 0], ["Fe", "4j", 0, 0.2508, 0.5], ["Co", "2b", 0.5, 0, 0], ["Co", "4e", 0.25, 0.25, 0], ["Co", "4h", 0.2494, 0, 0.5]], "relaxed_in": "r²SCAN", "starting_structure": "a calculated one from the Alexandria database"}, "values": {"plasma_frequency_eV": 7.25, "rms_fermi_velocity_1e5_m_per_s": 5.84, "resistivity_times_mean_free_path_1e-16_ohm_m2": 7.26, "lowest_plasma_frequency_eV": 7.07, "highest_plasma_frequency_eV": 7.34, "resistivity_times_mean_free_path_along_best_axis_1e-16_ohm_m2": 6.8, "resistivity_times_mean_free_path_along_worst_axis_1e-16_ohm_m2": 8.15, "spin_polarisation_of_current_percent": 65}, "ground_state": {"method": "r²SCAN", "program": "dft", "energy_above_hull_meV_per_atom": 15, "magnetic_order": "ferromagnetic"}, "notes_on_the_results": {"notes": ["The plasma frequency is 7.34 eV along a, 7.33 along b and 7.07 along c, with a root mean square of 7.25.", "The resistivity times λ is 6.80 × 10⁻¹⁶ Ω m² along a, 6.98 along b and 8.15 along c, with a harmonic mean of 7.26.", "The mean plasma frequency is 6.58 eV for the majority spin and 3.05 eV for the minority spin, which add in squares. In these sums the two spins have 0.13 and 0.54 states per eV and atom, with root-mean-square velocities of 12.0 and 2.74 × 10⁵ m/s. With one relaxation time, the current's spin polarisation is 65%, in favour of the majority spin."]}, "run_times": {"this_property": ["r²SCAN single point with band energies, 14 runs (8 atoms, 1,000 k-points, spin-polarised): from 20 s (bands at 314 k-points) to 34 s (bands at 432 k-points) on 16 vCPUs, summing to 5.9 min.", "BoltzTraP2, band interpolation and Boltzmann transport, 4 runs (8 atoms, 13 bands): from 31 s (368 irreducible k-points) to 67 s (2,592 irreducible k-points) on 4 vCPUs (Intel Xeon), summing to 2.9 min.", "Together these used 1.8 vCPU-hours."]}}